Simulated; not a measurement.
{"formula": "Ti4FeN2", "space_group": "Cmcm", "property": "orbital make-up of the electronic states", "method": {"name": "r²SCAN, with Löwdin's projections of the states", "program": "our DFT code", "known_error": "In our tests on 61 crystals, our DFT code and VASP agreed within 0.05 eV on a centre and 1 point on a share nine times in ten, but another choice of orbitals often changes a share by 10 to 60% of itself, and typically moves a centre by 0.1 eV, or by 0.3 for an early metal's d and 0.7 for a metal's p."}, "notes": ["Our DFT code projects the states on free atoms' orbitals, made orthogonal by Löwdin's method, and our own script averages over energy, so counts and shares are approximate.", "A shell's centre is the mean energy of the middle 80% of its filled states, over all its element's atoms, and its marks are the means around their 10% and 90% points. Its count includes its share of the bonds, so a formally empty shell has one too.", "What a shell has below the lowest energy that is counted, as in the 2s bands of N, O and F, is left out, so its count can be short.", "Energies are from the Fermi level, and states are counted down to −12 eV. A shell may have gaps between its marks, so its centre is a mean and needn't be a level. Weight in a distant band can pull a mark far out, and the centre too.", "Densities of states are of both spins, and are converged to about 5%, except beside narrow peaks and in dips. Those at the Fermi level are averaged over about 0.1 eV, so beside a steep edge they take in its tail.", "The rest of the states lies in shells that aren't named, such as most elements' outer s, or in no orbital, as between the atoms. Most metals' empty p shells aren't projected on, so their neighbours' counts and shares take in part of that weight."], "values": {"filled_shells": {"Ti 3d": {"electrons_per_atom": 2.7, "centre_eV": -2.43, "lower_mark_eV": -5.5, "upper_mark_eV": -0.6}, "Fe 3d": {"electrons_per_atom": 6.9, "centre_eV": -1.86, "lower_mark_eV": -2.7, "upper_mark_eV": -0.9}, "N 2p": {"electrons_per_atom": 4.2, "centre_eV": -5.14, "lower_mark_eV": -6.4, "upper_mark_eV": -3.5}}, "states_at_the_fermi_level_per_eV_per_atom": 0.45, "mean_states_per_eV_per_atom_in_ranges_from_the_fermi_level": {"−1.5 to 0 eV": 0.69, "−0.3 to 0 eV": 0.41, "0 to 0.3 eV": 0.44, "0 to 1.5 eV": 0.62}, "shares_at_the_fermi_level_percent": {"Ti 3d": 67, "Fe 3d": 22, "N 2p": 4, "the rest": 7}, "states_at_the_fermi_level_per_eV_per_atom_of_its_element": {"Ti 3d": 0.53, "Fe 3d": 0.67, "N 2p": 0.065}}, "structure": {"cell": {"a": 2.987, "b": 10.174, "c": 10.751}, "sites": [["Ti", "4a", 0, 0, 0], ["Ti", "4c", 0, 0.4297, 0.25], ["Ti", "8f", 0, 0.269, 0.6108], ["Fe", "4c", 0, 0.1101, 0.25], ["N", "8f", 0, 0.3661, 0.0588]], "relaxed_in": "r²SCAN", "starting_structure": "a calculated one from the Alexandria database"}, "ground_state": {"method": "r²SCAN", "program": "our DFT code", "energy_above_hull_meV_per_atom": 58, "magnetic_order": "none"}, "notes_on_the_results": {"notes": ["Within 1.5 eV of the Fermi level the density of states, per eV and atom and averaged over about 0.1 eV, is highest (1.12) at −1.15 eV. It stays above half of that from −2.63 to −0.63 eV, which reaches beyond those 1.5 eV. Within 1.5 eV of the Fermi level it is lowest (0.29) at −0.30 eV."]}, "run_times": {"this_property": ["Our DFT code, r²SCAN single point with density of states (14 atoms, 576 k-points, 3,174-point k-mesh for the density of states): 54 s on 16 vCPUs (AMD EPYC)."]}}